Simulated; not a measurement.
{"formula": "CaAg2SnF8", "space_group": "P2/m", "property": "electronic permittivity and Born charges", "method": {"name": "HSE06 perturbation theory, with the ions held, on the structure from r²SCAN", "program": "dft", "known_error": "In our tests of HSE06 on 19 crystals without moments, the electronic permittivity was typically 2% from the measured one, and at worst 35% too low."}, "notes": ["The indices and the reflectance, at normal incidence, hold well below the gap and above the vibrations, and the polarisability is by Clausius and Mossotti's relation. A single permittivity is a mean over directions, and the single index and the reflectance follow from the mean electronic permittivity. The principal indices are listed lowest first, and the birefringence is their spread.", "Tensors have x along a and y in the plane of a and b, and a Born tensor is that of the atom at its site's listed position, with a row for each direction of the field. An element's sites are numbered in the structure's order.", "The values leave out spin–orbit coupling.", "The remaining notes are on the crystal's structure and ground state.", "r²SCAN puts Cu's and Ag's filled d levels too high, so such a compound's gap is typically 1 to 2 eV too narrow, and can close."], "caution": "Some of these results are doubtful; see the notes after them.", "values": {"electronic_permittivity": 2.37, "refractive_index": 1.54, "principal_refractive_indices": [1.52, 1.548, 1.55], "birefringence": 0.03, "reflectance_below_the_gap": 0.045, "electronic_polarisability_Å3_per_formula_unit": 13.0, "electronic_permittivity_tensor": [[2.32, 0, 0.03], [0, 2.4, 0], [0.03, 0, 2.39]], "born_charges_e": [{"site": "Ag", "mean": 1.35, "tensor": [[1.05, 0, -0.06], [0, 1.42, 0], [-0.09, 0, 1.56]]}, {"site": "Ca", "mean": 2.43, "tensor": [[2.52, 0, 0.17], [0, 2.56, 0], [0.23, 0, 2.19]]}, {"site": "Sn", "mean": 3.9, "tensor": [[3.97, 0, 0.05], [0, 3.89, 0], [0.22, 0, 3.84]]}, {"site": "F1", "mean": -1.21, "tensor": [[-1.12, 0, -0.11], [0, -1.26, 0], [-0.1, 0, -1.26]]}, {"site": "F2", "mean": -1.09, "tensor": [[-1.23, 0, -0.29], [0, -0.89, 0], [-0.23, 0, -1.15]]}, {"site": "F3", "mean": -1.1, "tensor": [[-0.97, -0.1, 0.17], [-0.05, -1.25, 0.19], [0.1, 0.26, -1.09]]}]}, "structure": {"cell": {"a": 4.16, "b": 7.267, "c": 5.762, "beta": 96.02}, "sites": [["Ag", "2i", 0, 0.2436, 0], ["Ca", "1g", 0.5, 0, 0.5], ["Sn", "1h", 0.5, 0.5, 0.5], ["F", "2m", 0.0295, 0, 0.2724], ["F", "2n", 0.0888, 0.5, 0.2952], ["F", "4o", 0.4119, 0.2863, 0.7035]], "relaxed_in": "r²SCAN", "starting_structure": "a calculated one from the Alexandria database"}, "ground_state": {"method": "r²SCAN", "program": "dft", "energy_above_hull_meV_per_atom": 77, "magnetic_order": "none"}, "notes_on_the_results": {"notes": ["The structure's stability wasn't tested in HSE06. In r²SCAN a vibration at Γ is imaginary, at 61i cm⁻¹.", "The remaining notes are on the crystal's structure and ground state.", "The crystal's relaxation moved far from the starting structure."]}, "run_times": {"this_property": ["HSE06 single point (12 atoms, 24 k-points): 23 s on 16 vCPUs (Intel Xeon).", "HSE06 DFPT permittivity and Born charges with their ground state (12 atoms, 24 k-points, further k-points of its own for the field's response): 84 s on 16 vCPUs (Intel Xeon).", "Together these used 29 vCPU-minutes."]}}